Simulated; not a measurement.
{"property": "adsorption energy", "adsorbate": "aniline", "adsorbate_name": "aniline", "adsorbate_formula": "C6H7N", "surface": "bare α-Al₂O₃(1-102)", "series": ["Adsorption of aniline on bare Al₂O₃, changing its form and face", "Adsorption of aniline on α-Al₂O₃(1-102), changing how the surface is ended"], "definition": "The energy of the slab with one adsorbate, less those of the relaxed clean slab and the free adsorbate, so that a negative one means binding. It has no zero-point, thermal or spin–orbit term.", "method": "Plane-wave PAW DFT, with a dipole correction and Gaussian smearing of 0.01 eV, extrapolated to none. r²SCAN+rVV10 relaxed the slabs at a cutoff of 570 eV with the Γ point. rev-vdW-DF2, RPBE-D3, HSE06-D3 and ωB97M-V are self-consistent single points on those structures, at 510 eV (570 for ωB97M-V). D3 is the dftd3 library's, with zero damping for RPBE and Becke–Johnson damping for HSE06. The free adsorbate is in a box, at Γ, relaxed from a conformer that the learned potential OrbMol chose. The DFT code's cutoffs are the middle of a smooth edge, and its single points have its search for lower electronic states. The slab's runs have no spin, and that with the adsorbate was tested for a magnetic state.", "slab": "The slab was cut from the bulk crystal, with 3 layers of five planes, of which the lowest is held. Its back is bare and relaxed. Its cell has 90 O and 60 Al, and one adsorbate on one side, which is 0.82 per nm².", "search": "The learned potential PET-MAD with D3 and another learned potential proposed poses from 240 starts and 64 further moves. DFT took a few steps in 10 trials, and went on to relax 3. The search was for the whole molecule, and didn't look for its reactions, whose products may lie much lower. Starts were put in contact, so a barrier may lie between the gas and a structure here.", "known_errors": "Against 25 measured energies of small molecules on bare MgO, TiO₂ and ZnO, r²SCAN+rVV10 passed our check. It missed them by 0.12 eV on average (20% of their mean), always binding too strongly, and changes between like cases by 0.08 eV (23%). The other methods' errors in the energies were 9% in rev-vdW-DF2, 17% in RPBE-D3, 24% in HSE06-D3 and 19% in ωB97M-V. In 76 adsorptions of molecules on silicon and, less often, its oxide and nitride, mostly weak ones, the mean differences from our values corrected to CCSD(T) were 8% (0.05 eV) for r²SCAN+rVV10, 10% for rev-vdW-DF2, 12% for ωB97M-V, 15% for RPBE-D3 and 17% for HSE06-D3. In 70 random cases, two searches that were at least as thorough as this one differed by over 0.05 eV in five (by up to 1.2 eV, or about 50%), and in a sixth only one of them found a minimum with the molecule whole. So a lower structure is missed in a few per cent or more. In 25 cases, 1.3 to 2 times the area moved the energy by 0.02 eV on average (1%), and 0.19 at most. In 27 cases on nine crystalline faces, a slab half as thick again moved it by 0.01 eV on average (1%) and 0.08 at most, but on rutile TiO₂(110) the thickness moved it by up to 0.3 eV (12%).", "adsorption_energy_eV": {"r²SCAN+rVV10": -1.97, "rev-vdW-DF2": -1.77, "RPBE-D3": -1.77, "HSE06-D3": -2.09, "ωB97M-V": -2.08}, "agreement": "The 5 functionals agree on the sign. They span 0.32 eV, or 16% of r²SCAN+rVV10's value.", "log10_of_the_desorption_rate_per_s": {"about": "Only an estimate, which takes the binding energy for the barrier. Its prefactor of 1e16 per second is assumed, and could be off by two or three powers of ten. Each 0.1 eV of error in the energy is about another, and r²SCAN+rVV10 mostly binds too strongly, so the true rate is probably higher, and may lie outside the range. A reaction may come first.", "150 °C": {"r²SCAN+rVV10": -7, "range_over_the_functionals": [-9, -5]}, "300 °C": {"r²SCAN+rVV10": -1, "range_over_the_functionals": [-2, 0]}}, "in_r²SCAN+rVV10": {"geometry": {"about": "A bond here is a distance within 0.4 Å of the sum of two covalent radii, or 0.3 Å with H.", "binding": "Its N is bonded to 1 Al of the surface. It donates 1 hydrogen bond.", "bonds_to_the_surface": {"adsorbate N (which had bonds to 1 C and 2 H) to surface Al (which had bonds to 5 O)": {"ang": [2.06], "bond_index_ICOBI": [0.37]}}, "hydrogen_bonds_ang": [{"adsorbate N–H···O": 1.95}], "height_of_its_lowest_N_over_the_outermost_O_ang": 1.57, "its_most_changed_bonds_free_and_adsorbed_ang": {"C–N": [[1.39, 1.437]], "N–H": [[1.007, 1.033], [1.007, 1.016]]}, "angles_free_and_adsorbed_deg": {"at its bonded N": [[112.3, 115.4, 115.4], [109.6, 111.2, 112.4]]}, "largest_move_in_the_slab_but_for_H_ang": {"Al": 0.18}, "shortest_distance_to_its_periodic_images_ang": 6.06}, "parts_of_the_energy_eV": {"straining_the_slab": 0.28, "straining_the_adsorbate": 0.12, "between_its_periodic_images_without_the_slab": 0.0, "joining_the_two_in_those_shapes": -2.37}, "rVV10's_term_within_the_whole_eV": -0.48, "bader_charges_e": {"net_on_the_adsorbate's_atoms": 0.0, "at_its_closest_bonds_before_and_after": {"adsorbate N (which had bonds to 1 C and 2 H)": [-1.15, -1.28], "surface Al (which had bonds to 5 O)": [2.58, 2.59]}}, "dipole_of_the_free_adsorbate_debye": 1.7, "shift_of_the_vacuum_level_on_adsorption_eV": -0.77, "other_relaxed_structures": [{"binding": "Its N is bonded to 1 Al of the surface. It donates 1 hydrogen bond.", "closest_bonds": ["adsorbate N (which had bonds to 1 C and 2 H) to surface Al (which had bonds to 5 O), 2.04 Å"], "energy_from_the_same_zero_eV": -1.94}, {"binding": "Its C is near enough to the surface's Al for a long or partial bond. It donates 1 hydrogen bond.", "closest_bonds": ["adsorbate C (which had bonds to 2 C and 1 H) to surface Al (which had bonds to 5 O), 2.59 Å"], "energy_from_the_same_zero_eV": -1.11}], "structure": {"about": "In Å, from the slab's nearest atom, with z along the outward normal.", "cell_ang": [[10.798, 0.0, 0.0], [0.674, 11.272, 0.0], [0.0, 0.0, 30.0]], "adsorbate": ["N 1.74 -1.61 1.56", "C 2.52 -0.56 2.16", "C 3.77 -0.86 2.71", "C 4.58 0.17 3.16", "C 4.17 1.50 3.06", "C 2.91 1.79 2.55", "C 2.08 0.76 2.12", "H 0.82 -1.23 1.27", "H 1.63 -2.41 2.17", "H 4.11 -1.88 2.72", "H 5.55 -0.06 3.58", "H 4.83 2.30 3.39", "H 2.56 2.81 2.47", "H 1.05 0.98 1.85"], "nearest_atoms_of_the_slab": ["O 0.00 0.00 0.00", "Al 2.45 -2.29 -0.25", "Al 1.39 1.18 -0.41", "O 0.54 -2.54 -0.93", "O 0.48 2.66 -0.01", "O 2.23 -0.51 -0.97", "O 4.22 -2.25 -0.01", "O 2.24 -4.11 0.02", "O 2.44 4.51 0.00", "Al 0.46 -0.84 -1.71", "O -1.95 -1.84 -0.01", "O 4.67 0.41 -0.05", "Al -1.72 -0.08 -0.45", "Al -1.08 -3.33 -0.44", "O 3.01 1.98 -0.96", "Al 5.55 -1.08 -0.44", "Al 4.89 2.18 -0.43", "Al 0.72 4.44 -0.43", "O 6.62 2.27 -0.01"]}}, "orbital_levels_from_the_vacuum_eV": {"about": "A thin slab's edges differ from a thick crystal's, and may be those of either face. An empty level within 1.2 eV of the vacuum is left out.", "r²SCAN+rVV10": {"clean_slab_over_the_whole_zone": {"highest_filled": -6.55, "lowest_empty": -1.76}, "free_adsorbate": {"highest_filled": -5.13}, "with_the_adsorbate_on_the_mesh": {"highest_filled": -5.8, "lowest_empty": -1.66, "shares_of_those_on_the_adsorbate": [0.01, 0.89]}}, "HSE06": {"clean_slab_over_the_whole_zone": {"highest_filled": -7.35, "lowest_empty": -1.57}, "free_adsorbate": {"highest_filled": -5.62}, "with_the_adsorbate_on_the_mesh": {"highest_filled": -6.59, "lowest_empty": -1.31, "shares_of_those_on_the_adsorbate": [0.08, 0.88]}}}, "runs_below": "They are those on the slab with its adsorbate, and any that ran out of memory. The references' had like inputs, and are left out with their warnings. The first steps were stopped after six on purpose, which the DFT code can call a failure.", "run_times": ["relaxations with a learned potential, and not DFT (164 atoms): 40 s on one shared H100.", "search for poses with the learned potential PET-MAD-S 1.6.0 and D3 (164 atoms): 1,889 s on 16 vCPUs (AMD EPYC).", "r²SCAN+rVV10 first steps from several poses in the DFT code, 3 runs (164 atoms): 210 to 674 s each on 8 vCPUs (AMD EPYC, Intel Xeon).", "r²SCAN+rVV10 relaxation, 3 runs (164 atoms): 239 to 661 s each on 8 vCPUs (AMD EPYC, Intel Xeon).", "r²SCAN+rVV10 single point, 3 runs (164 atoms): 181 to 288 s each on 8 vCPUs (AMD EPYC).", "rev-vdW-DF2 and RPBE single points (164 atoms): 85 s on 8 vCPUs (Intel Xeon).", "HSE06 single point (164 atoms): 436 s on 8 vCPUs (AMD EPYC).", "ωB97M-V single point (164 atoms): 1,807 s on 8 vCPUs (Intel Xeon)."]}